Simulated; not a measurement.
{"formula": "EuAuSb", "space_group": "P6_3/mmc", "property": "electric field gradients and quadrupole couplings", "method": {"name": "r²SCAN+rVV10", "program": "dft", "known_error": "These runs use the DFT code's usual PAW data, as the ground state did."}, "notes": ["The gradients are for atoms at rest. Vzz is the tensor's principal value of largest size. A coupling is the size of eQVzz/h, for the isotope's tabulated quadrupole moment Q (Stone, IAEA, INDC(NDS)-0833, 2021).", "Spin–orbit coupling is left out, which can move the gradients at and beside Eu, Au and Sb. In our tests it moved some heavy elements' by next to nothing, and Bi's in Bi₂Se₃ by over half.", "We haven't compared a gradient at Eu with measurement, so the known error doesn't cover it.", "The gradients are those of the magnetic state, whose order, uneven filling of the orbitals or slight distortion can give a site a gradient or an asymmetry that the structure's symmetry forbids. Where it makes a site's atoms differ, the largest is given. An NQR line leaves out the hyperfine field of that order, which would split it.", "The remaining notes are on the crystal's structure and ground state.", "r²SCAN can make the volume of a compound of divalent Eu 5% too small."], "caution": "Some of these results are doubtful; see the notes after them.", "values": {"sites": {"Eu": {"Vzz_1e21_V_per_m2": 0.78, "asymmetry": 0.0, "isotope": "151Eu", "quadrupole_coupling_size_MHz": 17.1, "highest_NQR_line_MHz": 5.13}, "Au": {"Vzz_1e21_V_per_m2": 34.5, "asymmetry": 0.0, "Vzz_axis": "along c", "isotope": "197Au", "quadrupole_coupling_size_MHz": 456, "highest_NQR_line_MHz": 228}, "Sb": {"Vzz_1e21_V_per_m2": -23.6, "asymmetry": 0.0, "isotope": "121Sb", "quadrupole_coupling_size_MHz": 310, "highest_NQR_line_MHz": 93.1}}}, "structure": {"cell": {"a": 4.681, "c": 8.296}, "sites": [["Eu", "2a", 0, 0, 0], ["Au", "2c", "1/3", "2/3", 0.25], ["Sb", "2d", "1/3", "2/3", 0.75]], "relaxed_in": "r²SCAN+rVV10", "starting_structure": "a measured one from the Crystallography Open Database"}, "ground_state": {"method": "r²SCAN+rVV10", "program": "dft", "energy_above_hull_meV_per_atom": 0, "magnetic_order": "ferromagnetic"}, "notes_on_the_results": {"notes": ["By Löwdin's projections in the DFT code, Au's d orbitals hold 9.66 electrons, and dxy + dx²−y² − (dxz + dyz)/2 − dz² is −0.07, with z along the axis of Vzz. These counts move charge from anions to cations, so they compare only between sites with like neighbours, and to about 0.03 electron. A positive imbalance makes Vzz more positive, but uneven p orbitals, which aren't counted, often outweigh it.", "The gradient at Au is less sure than the known error says. Those of linear gold(I) were 11 to 38% too small, and those of square-planar gold(III) up to 1.9 mm/s off, most of all where the measured one is near zero.", "At Eu and Sb, a coarser mesh of k-points may change the gradient by up to a quarter, or by 0.04 × 10²¹ V/m² where it is small.", "The remaining notes are on the crystal's structure and ground state.", "r²SCAN puts europium's filled 4f states too high, which often closes a gap, and then makes its magnetic order unreliable. In that functional the crystal's electrons nearly fill whole bands, so the real one may well be a semiconductor.", "r²SCAN+rVV10 can choose the wrong magnetic order in a metal."]}, "run_times": {"this_property": ["r²SCAN+rVV10 single point with electric field gradients (6 atoms, 3,000 k-points, spin-polarised): 2.5 min on 4 vCPUs (Intel Xeon).", "r²SCAN+rVV10 single point with electric field gradients on a coarser k-mesh as a check (6 atoms, 1,568 k-points, spin-polarised): 3.2 min on 4 vCPUs (Intel Xeon).", "r²SCAN+rVV10 single point (6 atoms, 648 k-points, spin-polarised): 2.7 min on 4 vCPUs (Intel Xeon).", "Together these used 34 vCPU-minutes."]}}